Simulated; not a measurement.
{"formula": "AlN", "crystal": "AlN", "space_group": "P6_3mc", "property": "how much a point defect lowers the lattice thermal conductivity", "of": {"defect": "C between the atoms", "charge": 2, "unpaired_electrons": 0, "masses_amu": {"C": 12.0}, "1e20_per_cm3_as_percent_of_the_atoms": 0.1}, "series": ["Defects between the atoms in AlN, at a charge of +2, as scatterers of heat", "C between the atoms in AlN, at each charge, as a scatterer of heat", "C between the atoms in different crystals, at a charge of +2, as a scatterer of heat"], "method": {"programs": "VASP 6.6.1 for the forces, phono3py 4.13 for three-phonon scattering and the Boltzmann equation, FourPhonon 1.3 for four-phonon scattering, and our own scripts for the sum over the three lowest branches, isotope scattering (by Tamura's formula), relaxations, force constants and T-matrix", "steps": ["The defect's spin and starting structure were taken from a separate search of ours in VASP, among several structures.", "It was relaxed in r²SCAN in supercells of 72 and 192 sites, and from r²SCAN's structure in HSE06 and in PBEsol in 72, each at that method's own lattice constants, in a uniform background charge. Since one k-point can distort a defect in the small supercell, r²SCAN relaxed it there with 3 symmetric ones, and the force that one alone then leaves was taken out of the other two methods' relaxations. Its distances and stretching constants are given for the large supercell in r²SCAN, and for the small one in the other two.", "In each of those, force constants were calculated for the guest and its first neighbours, and for any far-moved or spin-bearing atoms and their neighbours, by moves of ±0.02 Å, with symmetry used for equivalent atoms. In r²SCAN's small supercell that was done for the nearest 17 atoms, out to about the second neighbours, and every method takes the outer ones' part from there. In r²SCAN's large supercell it was also done for 2 atoms at the ends of the bonds beyond those that the strain weakens most, and every method takes their part from there. HSE06 and PBEsol take the change from the small supercell to the large one from r²SCAN. Further out, to about 9 Å, the change in the force constants comes from the defect's strain and the pure crystal's third-order constants.", "Each phonon's rate of scattering is the T-matrix's, which holds to all orders for one defect in an endless crystal (after Mingo and others, 2010). It's averaged over the defect's orientations, multiplied by the concentration, and added to the phonon's other rates. A rate that is given for a frequency is a weighted mean over the phonons within about 12% of it, each scaled to it as the fourth power (or within about 20% and as the square, for the pure crystal's). So near a sharp resonance it can be far from the rate at that very frequency. Mass and bonds interfere, so their separate parts don't add up to the whole. A resonance here is a frequency at which one scattering channel's phase shift rises through an odd multiple of π/2, where that channel scatters as strongly as it can. It may be sharp or very broad, and is counted only if the shift goes on by at least 0.1π before it falls back. The shifts are found with the crystal's spectrum smoothed over about 0.2% of its highest frequency, so a resonance that needs a sharper feature of that spectrum, such as a flat band's edge, isn't counted. In 200 tests on coarser grids of frequencies and wavevectors, 96% gave the same result within 3%. In the others the lowest resonance moved by up to 60%, or was found on only one grid.", "The pure crystal was relaxed in each method, at 0 K and with no thermal expansion. HSE06's was relaxed in r²SCAN with the hybrid's change in the forces and stress added, as found in a supercell of 72 atoms.", "Its harmonic force constants come from moving each atom by ±0.02 Å, in r²SCAN in a supercell of 192 atoms. HSE06's and PBEsol's are those, plus the method's own difference from r²SCAN in 72 atoms. Each supercell has one k-point, away from Γ, and a cutoff of 420 eV. The dipoles' long-range part has VASP's Born charges in PBEsol, and the electronic permittivity in r²SCAN from our DFT code. It's multiplied by 1.01 in HSE06 and 0.92 in PBEsol, as fitted to their distant force constants.", "Its third- and fourth-order constants were fitted to the forces in small, randomly shaken supercells, in r²SCAN and in PBEsol. HSE06 has no fit of its own. It takes r²SCAN's, with the third order multiplied by 0.99, the ratio of the two methods' cubic forces in one shaken supercell.", "The conductivity is the lattice's alone, with three-phonon, four-phonon and natural isotope scattering, and is a mean over directions unless one is named. Relaxation times were summed over a mesh of 10,625 wavevectors, except in the three lowest branches, which our own script summed over 6,000 distinct ones that crowd towards Γ. There the three- and four-phonon rates are interpolated, with the three-phonon ones near Γ calculated on meshes two and four times as fine. For longer waves than were calculated, both are taken to fall as the square of the frequency. What the full solution of the Boltzmann equation adds to the relaxation times' result was taken from a mesh of 2,025 wavevectors, and the tunnelling between branches was added."], "known_error": "This method missed our pass mark against measurements at 300 K. For 11 impurities that give few free carriers, r²SCAN's added thermal resistivity is typically off by a factor of 1.6, either way, where the mark was 1.5. The worst three are off by 2.5 to 3, and the conductivity itself typically by 22%. Of 21 pairs of their samples that differ clearly, 15 are in the right order. A twelfth impurity gave no result. No interstitial is in that check. It's much worse for dopants that give free carriers. For five in Si, 3C-SiC and GaN, the measured added resistivity is typically four times r²SCAN's, and can be far more, probably because the carriers' own scattering is left out. So these values aren't those of a crystal with that many free carriers. The change in the force constants is cut off beyond the nearest atoms, in every method alike. Against r²SCAN's own forces for a frozen sound wave, on ten dopants, that put the bonds' part of the scattering off by about 10% in the middle of the acoustic band, and by a typical factor of 1.5 (2.7 at worst) at the lowest frequencies tested, either way. Against published calculations of 12 defects, r²SCAN's added resistivity is within 40% for nine. For three shallow dopants it's about two to four times smaller than theirs, which we haven't explained."}, "results": {"r²SCAN": {"mean_conductivity_at_300_K_without_free_carriers_W_per_m_K": {"pure": 339, "1e17 per cm³": 337, "1e18 per cm³": 323, "1e19 per cm³": 246, "1e20 per cm³": 109, "1e21 per cm³": 32.8}, "defects_per_cm3_that_lower_it_by": {"a tenth": 2.4e+18, "half": 3.5e+19}, "with_1e20_defects_per_cm3": {"fall_at_300_K_percent": 68, "added_thermal_resistivity_at_300_K_m_K_per_kW": 6.3, "conductivity_at_300_K_with_part_of_the_scattering_W_per_m_K": {"the change of the bonds alone, as if the guest had no mass": 116}, "other_conductivities_W_per_m_K": {"across c, at 300 K": {"pure": 347, "with_defects": 107}, "along c, at 300 K": {"pure": 324, "with_defects": 112}, "at 200 K": {"pure": 724, "with_defects": 145}, "at 400 K": {"pure": 219, "with_defects": 89.0}, "at 600 K": {"pure": 129, "with_defects": 66.8}, "with boundaries that limit free paths to 20 nm, at 300 K": {"pure": 36.8, "with_defects": 25.5}, "with boundaries that limit free paths to 100 nm, at 300 K": {"pure": 103, "with_defects": 46.9}, "with boundaries that limit free paths to 1000 nm, at 300 K": {"pure": 227, "with_defects": 69.5}}, "below_which_half_of_the_heat_is_carried_by_relaxation_times_at_300_K": {"frequency_THz": {"pure": 5.4}, "free_path_nm": {"pure": 280}}, "mean_scattering_rates_of_phonons_at_300_K_per_ns": {"2 THz": {"by_the_defects": 2.9, "by_their_bonds_alone": 2.5, "in_the_pure_crystal": 3.2}, "3 THz": {"by_the_defects": 36, "by_their_bonds_alone": 20, "in_the_pure_crystal": 7.0}, "4 THz": {"by_the_defects": 250, "by_their_bonds_alone": 170, "in_the_pure_crystal": 13}, "6 THz": {"by_the_defects": 190, "by_their_bonds_alone": 160, "in_the_pure_crystal": 32}, "8 THz": {"by_the_defects": 160, "by_their_bonds_alone": 150, "in_the_pure_crystal": 63}, "12 THz": {"by_the_defects": 140, "by_their_bonds_alone": 130, "in_the_pure_crystal": 150}}}, "lowest_resonance": {"frequency_THz": 3.9}, "the_guest's_neighbours": [{"to": "1 N", "distance_Å": 1.18, "stretching_constant_eV_per_Å2": 103.4}, {"to": "1 Al", "distance_Å": 1.9, "stretching_constant_eV_per_Å2": 14.6}, {"to": "2 Al", "distance_Å": 2.45, "stretching_constant_eV_per_Å2": 2.8}], "principal_stiffnesses_against_moving_that_atom_alone_eV_per_Å2": {"C": [3.7, 4.4, 120]}}, "HSE06": {"mean_conductivity_at_300_K_without_free_carriers_W_per_m_K": {"pure": 334, "1e17 per cm³": 332, "1e18 per cm³": 316, "1e19 per cm³": 236, "1e20 per cm³": 98.1, "1e21 per cm³": 27.7}, "defects_per_cm3_that_lower_it_by": {"a tenth": 2.1e+18, "half": 3e+19}, "with_1e20_defects_per_cm3": {"fall_at_300_K_percent": 71, "added_thermal_resistivity_at_300_K_m_K_per_kW": 7.2, "conductivity_at_300_K_with_part_of_the_scattering_W_per_m_K": {"the change of the bonds alone, as if the guest had no mass": 104}, "other_conductivities_W_per_m_K": {"across c, at 300 K": {"pure": 342, "with_defects": 95.9}, "along c, at 300 K": {"pure": 320, "with_defects": 102}, "at 200 K": {"pure": 712, "with_defects": 125}, "at 400 K": {"pure": 216, "with_defects": 82.2}, "at 600 K": {"pure": 127, "with_defects": 62.8}, "with boundaries that limit free paths to 20 nm, at 300 K": {"pure": 36.8, "with_defects": 25.4}, "with boundaries that limit free paths to 100 nm, at 300 K": {"pure": 102, "with_defects": 46.3}, "with boundaries that limit free paths to 1000 nm, at 300 K": {"pure": 224, "with_defects": 65.9}}, "below_which_half_of_the_heat_is_carried_by_relaxation_times_at_300_K": {"frequency_THz": {"pure": 5.3}, "free_path_nm": {"pure": 280}}, "mean_scattering_rates_of_phonons_at_300_K_per_ns": {"2 THz": {"in_the_pure_crystal": 3.3}, "3 THz": {"in_the_pure_crystal": 7.1}, "4 THz": {"by_the_defects": 130, "by_their_bonds_alone": 130, "in_the_pure_crystal": 14}, "6 THz": {"by_the_defects": 190, "by_their_bonds_alone": 150, "in_the_pure_crystal": 32}, "8 THz": {"by_the_defects": 160, "by_their_bonds_alone": 150, "in_the_pure_crystal": 65}, "12 THz": {"by_the_defects": 140, "by_their_bonds_alone": 130, "in_the_pure_crystal": 150}}}, "lowest_resonance": {"frequency_THz": 3.2}, "the_guest's_neighbours": [{"to": "1 N", "distance_Å": 1.17, "stretching_constant_eV_per_Å2": 111.1}, {"to": "1 Al", "distance_Å": 1.91, "stretching_constant_eV_per_Å2": 14.9}, {"to": "2 Al", "distance_Å": 2.4, "stretching_constant_eV_per_Å2": 2.7}], "principal_stiffnesses_against_moving_that_atom_alone_eV_per_Å2": {"C": [3.6, 4.6, 129]}}, "PBEsol": {"mean_conductivity_at_300_K_without_free_carriers_W_per_m_K": {"pure": 308, "1e17 per cm³": 307, "1e18 per cm³": 297, "1e19 per cm³": 235, "1e20 per cm³": 111, "1e21 per cm³": 36.3}, "defects_per_cm3_that_lower_it_by": {"a tenth": 3.1e+18, "half": 4.5e+19}, "with_1e20_defects_per_cm3": {"fall_at_300_K_percent": 64, "added_thermal_resistivity_at_300_K_m_K_per_kW": 5.7, "conductivity_at_300_K_with_part_of_the_scattering_W_per_m_K": {"the change of the bonds alone, as if the guest had no mass": 119}, "other_conductivities_W_per_m_K": {"across c, at 300 K": {"pure": 314, "with_defects": 109}, "along c, at 300 K": {"pure": 297, "with_defects": 116}, "at 200 K": {"pure": 644, "with_defects": 154}, "at 400 K": {"pure": 201, "with_defects": 89.7}, "at 600 K": {"pure": 118, "with_defects": 65.9}, "with boundaries that limit free paths to 20 nm, at 300 K": {"pure": 35.5, "with_defects": 24.5}, "with boundaries that limit free paths to 100 nm, at 300 K": {"pure": 97.6, "with_defects": 45.0}, "with boundaries that limit free paths to 1000 nm, at 300 K": {"pure": 211, "with_defects": 70.5}}, "below_which_half_of_the_heat_is_carried_by_relaxation_times_at_300_K": {"frequency_THz": {"pure": 5.2}, "free_path_nm": {"pure": 260}}, "mean_scattering_rates_of_phonons_at_300_K_per_ns": {"2 THz": {"by_the_defects": 1.7, "by_their_bonds_alone": 1.5, "in_the_pure_crystal": 3.7}, "3 THz": {"by_the_defects": 14, "by_their_bonds_alone": 10, "in_the_pure_crystal": 7.8}, "4 THz": {"by_the_defects": 170, "by_their_bonds_alone": 90, "in_the_pure_crystal": 15}, "6 THz": {"by_the_defects": 200, "by_their_bonds_alone": 180, "in_the_pure_crystal": 36}, "8 THz": {"by_the_defects": 170, "by_their_bonds_alone": 160, "in_the_pure_crystal": 70}, "12 THz": {"by_the_defects": 120, "by_their_bonds_alone": 120, "in_the_pure_crystal": 180}}}, "lowest_resonance": {"frequency_THz": 4.2}, "the_guest's_neighbours": [{"to": "1 N", "distance_Å": 1.19, "stretching_constant_eV_per_Å2": 94.7}, {"to": "1 Al", "distance_Å": 1.91, "stretching_constant_eV_per_Å2": 13.5}, {"to": "2 Al", "distance_Å": 2.37, "stretching_constant_eV_per_Å2": 2.8}], "principal_stiffnesses_against_moving_that_atom_alone_eV_per_Å2": {"C": [3.6, 3.8, 111]}}}, "structure": {"host": {"cell_in_Å": {"r²SCAN": {"a": 3.105, "c": 4.976}, "HSE06": {"a": 3.104, "c": 4.975}, "PBEsol": {"a": 3.113, "c": 4.982}}, "sites_in_r²SCAN": [["Al", "2b", 0.3333, 0.6667, 0.0017], ["N", "2b", 0.3333, 0.6667, 0.3833]], "starting_structure": "a measured one from the Crystallography Open Database"}, "the_guest's_place_in_r²SCAN_as_fractions_of_the_cell": [0.421, 0.579, 0.398], "nearby_atoms_in_r²SCAN_in_Å_from_the_guest_with_x_along_a_and_y_in_the_plane_of_a_and_b": [["C", 0.0, 0.0, 0.0], ["N", -0.96, 0.55, -0.42], ["Al", 1.54, -0.89, 0.69], ["Al", -0.45, 2.34, 0.59], ["Al", -2.25, -0.78, 0.59], ["Al", -0.45, 0.26, -2.59], ["N", 1.19, -2.52, -0.07], ["N", 2.77, 0.23, -0.07], ["N", 1.19, -0.69, 2.49], ["N", 1.15, -0.66, -2.58], ["Al", -0.39, 0.23, 3.03], ["N", 1.14, 2.92, -0.09], ["N", -1.96, -2.45, -0.09], ["N", -0.41, 2.02, 2.41], ["N", -1.95, -0.66, 2.41], ["Al", 1.15, -2.46, -1.98], ["Al", 2.7, 0.24, -1.98]]}, "notes": {"on all the methods": ["These values are for this defect alone, spread at random, with no clusters or precipitates. The higher concentrations may be far more than the crystal can dissolve.", "A charged defect comes with free carriers or with other defects that balance its charge, and their own scattering is left out, as is any heat that carriers conduct. For a shallow dopant, the free carriers can scatter more than the dopant does.", "The charge's pull on the ions is included only within the supercell. In 16 tests in r²SCAN, carrying it on to 11 Å by Coulomb's law typically raised the added resistivity by about 10% (from −4 to +21%), so it's probably a little low here, unless other charges screen that pull. The rates at the lowest frequencies typically rose by half, and at most nearly threefold, while some others fell. In 56 more tests it moved the lowest resonance by over 10% in about a tenth, and at most by a factor of two.", "Spin–orbit coupling is left out.", "In r²SCAN, the added resistivity at 1e20 per cm³ changes by 2.2% without the finest mesh of wavevectors, by relaxation times, and by 0.11% if the second neighbours' own force constants come from the strain alone.", "In the small supercell, one k-point leaves a force of up to 0.10 eV/Å in r²SCAN on the structure that was relaxed with several. So the defect feels its periodic images strongly there, and the other methods' differences from r²SCAN are less sure.", "The pure crystal's own force constants and scattering rates were calculated once beforehand, in 203 core-hours, which the runs below leave out.", "VASP prints its BRMIX warning once in a charged cell's first, rough run, since that starts from neutral atoms' density. That one is harmless."], "on r²SCAN": ["Left free, it lost some of the symmetry of r²SCAN's structure in the small supercell, but gained under 1 meV by that. The single k-point lacks that symmetry too and is the likely cause, so it was relaxed again with the symmetry held, and that is the structure used."], "on HSE06": ["One distortion of the atoms around the defect is nearly unstable, with 4.4% of its stiffness in the pure crystal. Small errors in the force constants then matter much, so these values are rough."]}, "run_times": ["r²SCAN relaxation in VASP, 4 runs (73 to 193 atoms): 320 to 1,621 s each on 32 vCPUs (AMD EPYC, Intel Xeon).", "r²SCAN relaxation in VASP (73 atoms): 89 s on 16 vCPUs (AMD EPYC).", "r²SCAN force constants in VASP (73 atoms): 2,997 s on 16 vCPUs (AMD EPYC).", "the change in the force constants, and the supercell's stability, 5 runs: 1 to 2 s each on 4 vCPUs (AMD EPYC, Intel Xeon).", "r²SCAN force constants in VASP, 6 runs (193 atoms): 835 to 2,912 s each on 32 vCPUs (AMD EPYC).", "the T-matrix, and the Boltzmann equation in phono3py, 3 runs: 204 to 260 s each on 16 vCPUs (AMD EPYC, Intel Xeon).", "the scattering's phase shifts, for any resonances, 3 runs: 60 to 109 s each on 16 vCPUs (Intel Xeon).", "HSE06 relaxation in VASP (73 atoms): 499 s on 16 vCPUs (AMD EPYC).", "HSE06 force constants in VASP, 2 runs (73 atoms): 1,611 to 2,519 s each on 16 vCPUs (AMD EPYC).", "PBEsol relaxation in VASP (73 atoms): 119 s on 16 vCPUs (Intel Xeon).", "PBEsol force constants in VASP (73 atoms): 658 s on 16 vCPUs (Intel Xeon)."]}